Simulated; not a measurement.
{"formula": "C18H24CuN6O6", "space_group": "P-1", "property": "magnetic ground state among collinear orders", "method": {"name": "r²SCAN+rVV10", "program": "dft", "known_error": "On insulators without a U in our tests, it told rightly whether a magnet has a net moment or is an antiferromagnet in 124 of 135, missed measured ordered moments by 0.4 μB on average, and gave an order to 9 of 22 that really have none. Its competing phases and elements may have used any of our builds. Put on one zero, their energies agreed within 0.13 meV per atom in nine of ten, but about one magnetic run in fifty ended in another state."}, "notes": ["The moments are spins alone, and a site's is that within a sphere whose radius is about 0.4 of its atom's shortest bond.", "A label such as N1 counts that element's sites, in the structure's order.", "Without a U, the gap in r²SCAN+rVV10 of a compound with moments on an open d shell can be several times too narrow."], "caution": "Some of these results are doubtful; see the notes after them.", "structure": {"cell": {"a": 7.637, "b": 8.604, "c": 8.83, "alpha": 65.05, "beta": 87.06, "gamma": 67.25}, "sites": [["N", "2i", 0.0576, 0.1393, 0.1049], ["N", "2i", 0.1872, 0.7584, 0.1772], ["N", "2i", 0.439, 0.7805, 0.4979], ["H", "2i", -0.0031, 0.7291, 0.3511], ["H", "2i", 0.0538, 0.6127, 0.7058], ["H", "2i", 0.1409, 0.1811, 0.4243], ["H", "2i", 0.1604, 0.4662, 0.0946], ["H", "2i", 0.2134, 0.4115, 0.5558], ["H", "2i", 0.3468, 0.2467, 0.2117], ["H", "2i", 0.3206, 0.1075, 0.8221], ["H", "2i", 0.2796, 0.9931, 0.7395], ["H", "2i", 0.3124, 0.8395, 0.5349], ["H", "2i", 0.405, 0.7643, 0.0271], ["H", "2i", 0.3644, 0.5505, 0.7859], ["H", "2i", 0.4882, 0.8598, 0.3982], ["Cu", "1a", 0, 0, 0], ["C", "2i", 0.0089, 0.8487, 0.7531], ["C", "2i", 0.0667, 0.265, 0.2955], ["C", "2i", 0.1388, 0.6602, 0.3247], ["C", "2i", 0.1675, 0.2401, 0.0434], ["C", "2i", 0.1947, 0.3164, 0.1621], ["C", "2i", 0.2589, 0.4834, 0.4379], ["C", "2i", 0.3657, 0.6803, 0.1436], ["C", "2i", 0.4425, 0.3958, 0.3999], ["C", "2i", 0.4947, 0.5041, 0.2489], ["O", "2i", 0.1202, 0.9182, 0.677], ["O", "2i", 0.2345, 0.2647, 0.9097], ["O", "2i", 0.379, 0.026, 0.7663]], "relaxed_in": "r²SCAN+rVV10", "starting_structure": "a measured one from the Crystallography Open Database"}, "values": {"magnetic_order": "ferromagnetic", "kind_of_order_is_decided_in_this_method": false, "net_moment_μB_per_formula_unit": 1.0, "magnetisation_T": 0.024, "site_moments_μB": {"N1": 0.06, "N2": 0.07, "Cu": 0.61}, "list_of_orders": [{"order": "spins opposed in none of the Cu–Cu pairs at 7.64 Å, all at 8.60 Å and none at 8.83 Å", "energy_meV_per_magnetic_atom": -0.1}, {"order": "spins opposed in none of the Cu–Cu pairs at 7.64 Å, none at 8.60 Å and all at 8.83 Å", "energy_meV_per_magnetic_atom": -0.1}, {"order": "spins opposed in all of the Cu–Cu pairs at 7.64 Å, all at 8.60 Å and none at 8.83 Å", "energy_meV_per_magnetic_atom": -0.1}, {"order": "spins opposed in all of the Cu–Cu pairs at 7.64 Å, none at 8.60 Å and all at 8.83 Å", "energy_meV_per_magnetic_atom": -0.1}, {"order": "parallel spins", "energy_meV_per_magnetic_atom": 0}]}, "ground_state": {"method": "r²SCAN+rVV10", "program": "dft", "energy_above_hull_meV_per_atom": 147}, "notes_on_the_results": {"notes": ["By their coarse meshes of k-points, the list's energies can be several meV off.", "Its volume ends 9% smaller than in the measured structure from which it began. The calculation leaves out thermal and zero-point expansion.", "The magnetic order is undecided, since the lowest states are too close to rank with confidence. One of them has opposed spins and no net moment, and the values are for another. The spins lie 7.6 Å or more apart and hardly couple, so they would be paramagnetic at all but the lowest temperatures.", "No state is clearly lower than this one, of those found from nine collinear starts. The list's distances and energies, per Cu, are from rougher runs with fewer k-points, on the structure relaxed from parallel spins. With the full k-points, and relaxed only where that promised a gain, the best other state lies 0.1 meV per Cu lower. That is so slight that parallel spins are shown by convention. The list leaves out further states, from −0.1 up."]}}